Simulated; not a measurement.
{"formula": "La3Ni2PdSn3", "space_group": "P-62m", "property": "electric field gradients and quadrupole couplings", "method": {"name": "r²SCAN", "program": "our DFT code", "known_error": "In our tests on 74 crystals, 83 quadrupole couplings of various elements lay typically 10% from the measured ones, and within 25% four times in five, though small ones can be far off."}, "notes": ["The gradients are for atoms at rest. Vzz is the tensor's principal value of largest size. A coupling is the size of eQVzz/h, for the isotope's tabulated quadrupole moment Q (Stone, IAEA, INDC(NDS)-0833, 2021).", "Spin–orbit coupling is left out, which can move the gradients at and beside Sn. In our tests it moved some heavy elements' by next to nothing, and Bi's in Bi₂Se₃ by over half.", "The gradient at Pd is what is left of large parts that cancel. In our repeats of gradients over 0.3 × 10²¹ V/m² that passed our other checks, our DFT code's and VASP's sizes differed by over a quarter at 3 of 36 sites of Pd and 12 of 55 of Pt.", "The gradient at Ni is less sure than the known error says. In our repeats of gradients over 0.3 × 10²¹ V/m² that passed our other checks, our DFT code's and VASP's sizes differed by over a quarter at 17 of 48 sites of Ni and 12 of 44 of Ir, against 4% of all others."], "caution": "Some of these results are doubtful; see the notes after them.", "structure": {"cell": {"a": 7.496, "c": 4.22}, "sites": [["La", "3f", 0.419, 0, 0], ["Ni", "2d", "1/3", "2/3", 0.5], ["Pd", "1a", 0, 0, 0], ["Sn", "3g", 0.7467, 0, 0.5]], "relaxed_in": "r²SCAN", "starting_structure": "a calculated one from the Open Quantum Materials Database"}, "values": {"sites": {"La": {"Vzz_1e21_V_per_m2": 5.75, "asymmetry": 0.49, "Vzz_axis": "at right angles to c", "isotope": "139La", "quadrupole_coupling_size_MHz": 28.7, "highest_NQR_line_MHz": 5.98}, "Ni": {"Vzz_1e21_V_per_m2": 7.69, "asymmetry": 0.0, "isotope": "61Ni", "quadrupole_coupling_size_MHz": 30.1, "highest_NQR_line_MHz": 15.1}, "Pd": {"Vzz_1e21_V_per_m2": 2.07, "asymmetry": 0.0, "isotope": "105Pd", "quadrupole_coupling_size_MHz": 33.0, "highest_NQR_line_MHz": 9.89}, "Sn": {"Vzz_1e21_V_per_m2": 10.7, "asymmetry": 0.06}}}, "ground_state": {"method": "r²SCAN", "program": "our DFT code", "energy_above_hull_meV_per_atom": 42, "magnetic_order": "none"}, "notes_on_the_results": {"notes": ["At Ni, Pd and Sn, a coarser mesh of k-points may change the gradient by up to a quarter, or by 0.04 × 10²¹ V/m² where it is small."]}, "run_times": {"this_property": ["Our DFT code, r²SCAN single point with electric field gradients (9 atoms, 2,299 k-points): 28 s on 16 vCPUs (AMD EPYC).", "Our DFT code, r²SCAN single point with electric field gradients (9 atoms, 1,215 k-points): 48 s on 4 vCPUs (AMD EPYC).", "Together these used 11 vCPU-minutes."]}}